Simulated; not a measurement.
{"material": "amorphous Sc₀.₈Y₀.₂O₁.₅ on SiGe₃", "family": "amorphous insulators on silicon, germanium and other cubic channels", "design": {"channel": "SiGe3", "host": "Sc", "guest": "Y", "share": 0.2, "nitrogen": 0}, "what": "band alignment of amorphous Sc₀.₈Y₀.₂O₁.₅ and SiGe₃(001), as the mean of 10 stacks", "method": "A stack is periodic, with two abrupt interfaces on SiGe₃(001), and has no native oxide, interlayer or hydrogen. No fixed charge is added. The insulator has just enough extra anions to take the electrons of the faces' cut bonds. The channel is an unstrained, ordered cell of eight atoms, and not a random alloy. The insulator was melted and quenched between the faces by the learned potential PET-MAD, with every mass set to 25 u, under restraints that keep the channel whole, its back bonds free of anions, the anions apart and the film unpolarised. Then r²SCAN relaxed it for up to about eight steps at one k-point, with the channel's inner planes held, and lined up the two sides by the potentials at their atoms. The insulator's edges are medians over 5 cells of the glass alone, which PET-MAD quenched and r²SCAN relaxed. They are from PBE0 with 1/ε∞ of exact exchange, in one snapshot of PET-MAD's zero-point and 300 K vibrations. The channel's edges are HSE06's at r²SCAN's lattice, with the valence edge raised as spin–orbit coupling raises r²SCAN's. The code is our DFT code, but for the channel's lattice and spin–orbit shift and the glass's ε∞, which are VASP's. VASP is version 6.6.1, in our patched build r9 for the channel, and our patched build r10 for the permittivity. Stacks and cells of the glass are tested by their structures, with limits of our own, and those that fail are left out of the means. A stack fails if no chain of bonds leads through its insulator, if it holds a molecule of N₂, or if it partly crystallised. A cell of the glass fails for either of the last two reasons, and also counts as partly crystallised if neighbouring cations' bond-order vectors q₆ overlap by over 0.5 on average. One with a bond between two anions is also run in r²SCAN on 2×2×2 k-points, and fails unless it has a gap of at least 0.5 eV there. Any that fail several tests are counted under only one. The method's own check against measurements was made without these tests. PET-MAD gives forces in two ways, as the gradient of its energy and by a quicker direct prediction, which needn't agree with it. The glass alone was quenched with the gradient. The stacks, and the glasses in the method's own check against measurements, were quenched with the direct forces. On average, the middles of the stacks' films are 92% as dense as the glass. In 1 of the 10 stacks that count, the potential bends inside the channel as if that had lost electrons to the film. The optical permittivity is from r²SCAN in VASP.", "check_against_measurements": {"summary": "This method failed its check, against internal photoemission from one group on 12 channels and photoemission from seven groups on silicon. Between channels, a change in the insulator's conduction edge over the channel's valence edge was 0.68 eV off (root mean square), where 0.5 was allowed and predicting no change gives 0.70. A change of insulator was 0.69 eV off for electrons, against 0.64, and 0.87 for holes, against 0.92. Without silica, both were about twice as far off as predicting no change. Against internal photoemission, the conduction edges of insulators other than silica lay 0.5 eV too low on silicon, on average, and 0.5 eV too high on germanium. Barriers for holes were 0.7 eV too high on average, and Al₂O₃'s and HfO₂'s on silicon 0.9 to 2.3 eV too high. Nine of the alloy channels weren't compared, SiGe among them. The channel's gap, which the barrier for electrons subtracts, is unchecked, as are the density, the permittivity and the bonds.", "properties": {}}, "caveats": ["The potential feels no long-range field, and it sets where the ions near the interface end up, and so the interface's dipole. Melting eight pairs again in r²SCAN moved their mean barriers by up to 0.7 eV, and the standard errors leave that out.", "A stack has a gap if r²SCAN gives it over 0.3 eV at its one k-point. The others are averaged in, and the mean is unsound if they are the majority.", "By our own rule, a cell is partly crystallised if its cations' strongest Bragg peak is over half a perfect crystal's. Glassy ones have 0.15 to 0.4 of it, and some lie between.", "The hybrid's gaps of these glasses can miss those of real films by about 2 eV either way. Silica's is 9.9 eV against a measured 8.9 (Afanas'ev and Stesmans, 2000)."], "percent_of_stacks_with_a_gap": 90.0, "channel_gap_ev": 0.817, "values": {"electron_barrier_ev": 2.38, "hole_barrier_ev": 2.702, "insulator_gap_ev": 5.9, "density_g_cm3": 3.964, "optical_permittivity": 4.059}, "standard_errors_of_sampling": {"electron_barrier_ev": 0.134, "hole_barrier_ev": 0.142, "insulator_gap_ev": 0.129, "density_g_cm3": 0.041, "optical_permittivity": 0.034}, "standard_deviation_between_stacks_ev": 0.383, "with_the_glass_edges_from": {"r2scan": {"electron_barrier_ev": 1.651, "hole_barrier_ev": 1.862}, "hse06": {"electron_barrier_ev": 2.079, "hole_barrier_ev": 2.547}, "dielectric_dependent_pbe0_at_rest": {"electron_barrier_ev": 2.423, "hole_barrier_ev": 2.928}}, "tests_of_the_structures": {"stacks": {"calculated": 10, "passed": 10}, "cells_of_the_glass": {"calculated": 6, "passed": 5, "partly_crystallised": 1}}, "definitions": "The barrier for holes is the channel's valence edge less the insulator's, and that for electrons is the insulator's conduction edge less the channel's. By our own rule, the glass's valence edge passes over one filled level for every 20 anions, which in oxides usually puts it 0.2 to 0.7 eV under the highest, and with nitrogen can put it further. Its conduction edge passes over up to as many empty levels that are spread over fewer than ten atoms.", "run_times": ["r²SCAN and HSE06 on the channel's crystal in our DFT code (8 atoms): 227 s on 16 vCPUs (AMD EPYC).", "melt and quench of the insulator on the channel with PET-MAD, 10 runs (229 atoms): 816 to 1,332 s each on 16 vCPUs (AMD EPYC, Intel Xeon).", "r²SCAN relaxation of the stack in our DFT code, 10 runs (229 atoms): 188 to 735 s each on 16 vCPUs (AMD EPYC, Intel Xeon).", "melt, quench and vibrations of the glass with PET-MAD, on its energy's gradient, 6 runs (100 atoms): 3,482 to 4,461 s each on 4 vCPUs (AMD EPYC).", "r²SCAN relaxation of the glass in our DFT code, 6 runs (100 atoms): 92 to 617 s each on 16 vCPUs (AMD EPYC, Intel Xeon).", "levels of the glass in our DFT code, once with HSE06 and twice with dielectric-dependent PBE0, 6 runs (100 atoms): 216 to 330 s each on 16 vCPUs (AMD EPYC, Intel Xeon)."]}